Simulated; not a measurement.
{"formula": "KLiMgS2", "space_group": "C2/m", "property": "refractive index and optical absorption", "method": {"name": "r²SCAN by independent particles, moved to HSE06's gap, without excitons, local fields, phonons or spin–orbit coupling", "program": "dft", "known_error": "In our tests on 54 crystals with direct gaps over 1.2 eV, it missed the refractive index measured below the gap by 3% on average, while Abbe numbers were about a quarter too high, and absorption near the edge was often only half the measured."}, "notes": ["The remaining notes are on the crystal's structure and ground state.", "The gap in r²SCAN is typically 20 to 30% too narrow, by our tests."], "values": {"refractive_index_at_long_wavelengths": 1.86, "electronic_permittivity": 3.47, "refractive_index_at_589_nm": 1.92, "birefringence_at_long_wavelengths": 0.007, "birefringence_at_589_nm": 0.008, "abbe_number": 23, "onset_of_direct_absorption_at_1_per_μm_eV": 4.12, "onset_above_band_gap_eV": 0.07, "onset_of_direct_absorption_at_10_per_μm_eV": 5.04, "direct_absorption_at_589_nm_per_μm": 0, "efficiency_of_an_ideal_solar_cell_0.5_μm_thick_by_direct_absorption_percent": 0.0}, "structure": {"cell": {"a": 13.087, "b": 4.123, "c": 8.89, "beta": 99.12}, "sites": [["K", "4i", 0.1626, 0, 0.1583], ["Li", "4i", 0.1853, 0, 0.5553], ["Mg", "4i", 0.4441, 0, 0.3254], ["S", "4i", 0.1234, 0, 0.802], ["S", "4i", 0.3722, 0, 0.5722]], "relaxed_in": "r²SCAN", "starting_structure": "a calculated one from the Alexandria database"}, "ground_state": {"method": "r²SCAN", "program": "dft", "energy_above_hull_meV_per_atom": 5, "magnetic_order": "none"}, "notes_on_the_results": {"notes": ["Every transition is moved up by 0.45 eV, which makes the least direct gap 4.05 eV, as in HSE06. That is also its band gap.", "The transition across r²SCAN's least direct gap, at Γ, is allowed: its Kane energy 2|p|²/m is 1.89 eV, as a mean over polarisations. Another strong transition lies only 0.06 eV higher, and isn't counted.", "Some polarisation reaches 1 per μm at 4.07 eV, and at 4.24 eV all of them do, a spread of 0.17 eV. The first polarisation lies at 15° from a and the last at 33° from c, 82° apart.", "Up to 11 eV, the mean ε₂, smoothed by 0.1 eV, has peaks of 6.3 at 7.2 eV and 6.2 at 8.6 eV.", "The onsets share the error of HSE06's gap. In our tests on crystals other than halides to which it gave 4 to 6 eV, HSE06 missed 14 measured band gaps by 0.4 eV on average, nearly always too narrow, and 28 edges of absorption by as much, either way.", "The remaining notes are on the crystal's structure and ground state.", "The crystal lies 5 meV per atom above another structure of this formula, one from Alexandria in space group I-4m2."]}, "run_times": {"this_property": ["HSE06 single point with band energies (10 atoms, 30 k-points, bands at 5 k-points): 13 s on 16 vCPUs (Intel Xeon).", "r²SCAN single point with independent-particle optics (10 atoms, 80 k-points, 40-point k-mesh for the optics, 79 bands, k·p interpolation between the k-points): 75 s on 4 vCPUs (Intel Xeon).", "r²SCAN single point with independent-particle optics (10 atoms, 80 k-points, 1 k-point for the optics, 23 empty bands): 19 s on 4 vCPUs (Intel Xeon).", "Together these used 9.7 vCPU-minutes."]}}